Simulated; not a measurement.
{"film": "amorphous Ga–Zn oxide (Ga:Zn = 2:1)", "defect": "one added H", "method": "Plane-wave PAW DFT in VASP 6.6.1, with the potentials In_d, Ga_d_GW, Zn, O and H, at 450 eV, in a periodic amorphous cell of about 72 metal atoms, made self-consistent at the one k-point (¼, ¼, ¼). Each run begins with a rough one in PBEsol, which in a charged cell gives a BRMIX warning, as it starts from neutral atoms. Every run is a single point at a structure that r²SCAN relaxed in our DFT code, in a cell that a learned potential had quenched. A defect's structure is a minimum from a search about one site. It needn't be the lowest there, nor its charge the stable one. The cell has one defect for about 100 O, and a uniform background cancels any charge. Its O are matched to the perfect film's by the least movement, which also names any vacant site, and a distance from the defect is from the nearest of that site and its H. r²SCAN and LAK are meta-GGAs, and HSE06 is a screened hybrid. A shift is a core electron's binding energy, as XPS sees it, less its element's mean in the perfect cell. An initial-state shift has no hole, and is that of the depth of r²SCAN's 1s level, for the metals too. A shift with the hole comes from the cost in total energy of taking an electron from one atom's O 1s, In 3d, Ga 2p or Zn 2p shell and out of the cell, while the valence electrons relax, without spin, and the atoms and the other core electrons are held. That cost less the 1s level's depth is set against its mean over eight O, or two atoms of that metal, drawn at random from the perfect cell, and the difference is added to the initial-state shift. A defect's cell is aligned with the perfect one on the levels of the half of the atoms that lie furthest from the defect. The atoms described are any hydroxyl's O, the nearest metal to any H on metal and, where electrons are trapped, the nearby metal or pair of metals whose spheres gain most s electrons in r²SCAN. Beside an H, those must also match the metals that hold the electrons in our DFT code. If that leaves no O or no metal, the most changed one is added, which is that within 4 Å whose 1s level the defect moves most, up or down. In, Ga and Zn count as bonded to O within 2.65, 2.35 and 2.5 Å, and to H within 2.45, 2.2 and 2.25, and H to O within 1.3.", "film's_making": "The film is modelled by 8 cubic, periodic and stoichiometric cells of 168 atoms, with no surface and no hydrogen of their own. A learned potential cooled each from a melt, at 10 K/ps from 1,900 to 700 K, at no pressure. r²SCAN relaxed the cells to zero pressure, though a cube keeps a shear stress of about 1 GPa, and aged them: it put a vacancy (neutral, and +2) or a proton at each O, or a hydride beside each metal atom, relaxed, undid that and relaxed again, and kept any form that was over 0.04 eV lower with no O–O or metal–metal bond. A wider search can still find lower ones. A sputtered or ALD film isn't made so, and its structure may differ.", "known_errors": "An initial-state shift can have the wrong sign beside a defect: in our first 450 or so defects, r²SCAN's hole added 0.4 to 1.0 eV at a hydroxyl, and took 0.3 to 1.0 eV from a metal with trapped electrons, 0.2 ± 0.1 from a hydride's metal and 0.1 ± 0.2 from an O beside a vacancy. Beside a charged defect that was alone, with no free carriers, the shifts would be roughly 0.2 eV higher for each positive charge and lower for each negative one, which can be 100% of them, and that isn't added. The few drawn atoms leave the zero of the shifts with a hole unsure by about 0.04 eV, or 8% of a shift of 0.5 eV. In five defects' cells, a cutoff of 600 eV or four k-points moved r²SCAN's shifts by at most 0.01 eV, or 2% of their mean size. Between gases, such shifts were within about 5% of those of PySCF with all electrons, though each metal had only two or three gases. No larger cell was tried, and no second code has repeated a film.", "lab_check": "Against hydroxyls' measured O 1s shifts in eight crystalline hydroxides and oxyhydroxides, r²SCAN's were 14% (0.16 eV) off on average, mostly too small, which passes our bar of 25%. LAK's and HSE06's were 12% off. In amorphous InGaZnO₄, ZnGa₂O₄ and ZnAl₂O₄, seven separations of O 1s from a metal's line, less the same in that metal's own oxide, were 92% (0.23 eV) off in r²SCAN, which misses that bar, though the sources themselves scatter by 0.1 to 0.3 eV. The shifts of metal–metal bonds in GaSe and InSe had the right sign and were 33% too small, but are too few for a test. No shift at a vacancy or a hydride was checked.", "series": "XPS shifts: added H atoms in amorphous Ga–Zn oxide (Ga:Zn = 2:1)", "cell": {"name": "cell 5, site 164", "atoms_with_no_defect": "Ga48 Zn24 O96", "side_Å": 12.79, "film's_density_g/cm³": 5.08}, "charge": "−1", "hydrogen_is": "H on metal", "atoms_within_4_Å_of_the_defect_or_described_below,_by_their_numbers_in_this_cell,_xyz_in_Å": "H 168: 0.00 0.00 0.00; Ga 21: 0.44 0.32 -1.60; Ga 0: 0.33 1.20 1.24; O 131: -0.82 0.08 2.24; O 127: -0.58 -1.32 -1.91; O 150: 1.31 1.89 -0.93; O 144: 2.22 0.57 1.16; Zn 58: -0.06 -2.61 -0.47; O 86: 1.85 -2.08 -0.20; O 164: -1.02 1.28 -2.28; O 117: -0.82 2.62 0.67; Zn 70: -2.29 -0.13 -2.00; Ga 12: 2.48 -1.23 1.31; O 116: 1.99 -0.29 -2.56; O 132: -1.87 -2.78 0.27; Zn 48: -0.13 -1.34 3.32; Ga 11: 3.10 1.77 -0.55; O 107: 1.22 2.17 2.75; Zn 52: 0.34 3.63 -0.87; O 152: 1.66 -1.87 2.80; Ga 9: 2.67 -1.89 -1.87; Ga 42: -2.65 2.59 0.73; O 136: -3.50 1.39 -0.42; Ga 17: -2.61 -2.27 1.91", "about_this_form": ["This form came from a search for H on metal, which usually isn't the lowest at this charge: in r²SCAN a hydroxyl beside a metal–metal bond is often lower."], "atoms": [{"line": "O 1s of atom 150", "is": "the most changed O within 4 Å", "neighbours_(and_how_many_O_each_metal_has)": "Ga at 1.83 Å (5 O), Ga at 1.92 Å (4 O), Zn at 1.99 Å (5 O)", "from_the_defect_Å": 2.48, "in_the_perfect_film": "Ga at 1.88 Å (4 O), Ga at 1.90 Å (5 O), Ga at 2.14 Å (5 O), Zn at 2.20 Å (5 O)", "moved_from_there_Å": 0.38, "initial-state_shift_in_r²SCAN_eV": -0.68, "of_which_the_change_from_the_perfect_film_eV": -1.1, "shift_with_the_hole_eV": {"r²SCAN": -0.81, "LAK": -0.85, "HSE06": -0.84}}, {"line": "Ga 2p of atom 21", "is": "the nearest metal to an H on metal", "neighbours": "O at 1.88, 1.92, 1.92 and 1.96 Å; H at 1.69 Å; nearest metal Zn at 2.80 Å", "from_the_defect_Å": 1.69, "in_the_perfect_film": "O at 1.84, 1.86, 1.86 and 1.88 Å; nearest metal Zn at 2.84 Å", "moved_from_there_Å": 0.35, "initial-state_shift_in_r²SCAN_eV": -0.33, "of_which_the_change_from_the_perfect_film_eV": -0.67, "shift_with_the_hole_eV": {"r²SCAN": -0.53, "LAK": -0.52, "HSE06": -0.55}}], "other_atoms_within_4_Å": {"columns": "the atom (and its neighbours), its distance from the defect in Å, its initial-state shift in r²SCAN, and the change in that from the perfect film, in eV", "rows": ["Ga 0 (4 O and 1 H, was 5 O) 1.76 -0.17 -0.34", "O 131 (GaZn2) 2.39 -0.63 -0.48", "O 127 (GaZn3) 2.39 -0.54 -0.60", "O 144 (Ga4) 2.57 -0.42 -0.07", "Zn 58 (4 O) 2.65 -0.17 -0.17", "O 86 (Ga2Zn) 2.79 0.16 -0.18", "O 164 (Ga2Zn) 2.81 -0.42 -0.34", "O 117 (Ga2Zn) 2.83 -0.35 -0.29", "Zn 70 (5 O) 3.04 0.09 -0.10", "Ga 12 (4 O) 3.06 -0.34 -0.03", "O 116 (Ga2Zn) 3.26 0.10 -0.41", "O 132 (Ga2Zn) 3.36 -0.32 -0.06", "Zn 48 (4 O) 3.58 -0.27 -0.18", "Ga 11 (5 O) 3.61 -0.43 -0.40", "O 107 (Ga3) 3.71 -0.11 -0.20", "Zn 52 (5 O) 3.75 -0.48 -0.36", "O 152 (Ga2Zn) 3.76 -0.02 -0.04", "Ga 9 (4 O) 3.76 0.12 -0.19", "Ga 42 (4 O) 3.78 0.09 -0.12", "O 136 (Ga3Zn) 3.79 0.04 -0.21", "Ga 17 (4 O) 3.95 0.15 -0.01"]}, "initial-state_shifts_in_r²SCAN_of_the_cell's_96_O": {"mean_change_from_the_perfect_film_of_the_12_within_4_Å_eV": -0.33, "greatest_eV": {"here": 0.89, "at_the_same_sites_in_the_perfect_film": 0.9}, "number_over_+0.8_eV": {"here": 1, "at_the_same_sites_in_the_perfect_film": 1}}, "rough_addition_to_the_shifts_beside_the_defect_if_it_were_alone,_with_no_background_or_free_carriers,_as_a_point_charge_in_the_film's_calculated_static_permittivity_eV": -0.25, "mean_seconds_for_one_hole_on_16_vCPUs,_with_the_last_two_starting_from_r²SCAN's_orbitals": {"the start in PBEsol": 354, "r²SCAN": 403, "LAK": 436, "HSE06": 3550}, "run_times": ["r²SCAN ground state, with core levels and field gradients, in VASP, 2 runs (168 to 169 atoms): 542 to 681 s each on 16 vCPUs (AMD EPYC, Intel Xeon).", "single points with a core hole in r²SCAN, then LAK, then HSE06, in VASP, 2 runs (169 atoms): 4,518 to 4,975 s each on 16 vCPUs (AMD EPYC).", "LAK ground state, with core levels and field gradients, in VASP (169 atoms): 916 s on 16 vCPUs (AMD EPYC).", "HSE06 ground state, with core levels and field gradients, in VASP (169 atoms): 2,834 s on 16 vCPUs (Intel Xeon)."]}